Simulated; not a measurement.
{"pair": "Ni–Zr", "atomic_numbers": [28, 40], "series": ["Short-range repulsion between Ni and another atom", "Short-range repulsion between Zr and another atom"], "about": "The energy of two neutral atoms as they're pushed together, over that of the separate atoms in the same method. It sets how an ion scatters and slows in plasma etching, sputtering and implantation. Each value is that of the lowest electronic state found with the nuclei at rest. A real collision can be too fast to stay in that state, and can eject electrons, and in a solid the neighbours change the last few eV.", "method": "All-electron calculations in PySCF, spin-unrestricted, with scalar relativity (spin-free X2C), Gaussian nuclei, density fitting and no spin–orbit coupling. The basis is Dyall's uncontracted all-electron triple-zeta one, to which we added even-tempered diffuse functions, and d and f functions in its gaps. It has no counterpoise correction. Of the functionals, r²SCAN is the main one, and only ωB97M-V has a term for dispersion.", "search": "At each distance r²SCAN searched the spins and the numbers of filled σ, π, δ and φ orbitals, in the like double-zeta basis, with real orbitals and the symmetry C2v. It moved one electron at a time, tried the neighbouring distances' configurations and orbitals, and tried opposite spins on the two atoms. The other methods ranked up to twelve of its configurations within 2 eV of its lowest, in that basis. Its own lowest few and each of theirs were then run in the triple-zeta basis, where each method gives its lowest. They all start from r²SCAN's orbitals, so they can miss a state that it puts higher or lacks, as where Hartree–Fock would part the two spins further, or slide into another of the same symmetry. No solution's stability was tested, so one may be a saddle point, and too high. For each free atom, up to eight within 2 eV were run in every method. A d-block atom was also run from every high-spin filling of its s and d orbitals, and of their hybrids. Under about 100 eV, Hartree–Fock then made a like search of its own for the pair, and gives the lower of its two results. MP2 and CCSD(T) weren't run on that search's states.", "correlated_methods": "CCSD(T) is unrestricted MP2 in the triple-zeta basis, plus the difference between CCSD(T) and MP2 in the double-zeta one, without its highest empty orbitals. For the pair it's the lowest over the configurations that are lowest in r²SCAN, ωB97M-V or MP2. A run with an amplitude over 0.6 has broken down, and isn't counted, for the pair or for an atom. CCSD(T) also needs the same Hartree–Fock determinant in both bases. So under 100 eV it isn't given where a jump in the difference between their MP2 correlation energies suggests otherwise, as at about 0.2% of points. MP2 and CCSD(T) correlate the outer 30 of the 68 electrons, and are given only at distances where a gap still lies between those and the rest. In MP2 tests of four heavy pairs that freeze shallow shells, that raised the repulsion by up to 4% at 20 to 110 eV, and by up to 16% at a few eV.", "formulas": "ZBL, Kr–C and Molière aren't calculations of this pair. They're the general screened Coulomb formulas that simulators of sputtering and implantation use, with the last two on Firsov's screening length, as in SDTrimSP's manual (Mutzke et al., report IPP 2019-02).", "numerical_checks": "A sample of 89 pairs was searched again, about twice as widely. Atoms with open d shells are the hardest to search, and there is one such atom in 39 of those pairs, and two in 14. Of the sample's 1845 distances, the second search was over 0.05 eV lower at 5 (at worst by 0.08 eV, for Mg–La at 2.2 Å, or 4% of its energy of 2.11 eV), and the first at 4 (at worst by 0.12 eV, for Br–Zr at 2 Å, or 7.1% of its energy of -1.67 eV). At 24 test geometries of 12 pairs, a much finer grid, exact integrals on the same density, and dropping fewer nearly dependent functions each moved r²SCAN's repulsion by at most 0.004 eV, and at most 0.7%.", "lab_check": "This sort of pair hasn't been checked against measurements, which we have only for pairs of noble gases. Pairs of noble gases missed our check against 26 curves of 14 pairs, which were fitted to the scattering of fast beams between 1954 and 1974, and mostly come from one review (Leonas, Sov. Phys. Usp. 15, 266 (1973)). At the middles of those curves, from 0.4 to 78 eV, r²SCAN's closest approach is off by a mean 5.4% (the mark was 5%, the signed mean is +3.7% and the worst 13%), CCSD(T)'s by 5.4% and the ZBL formula's by 9.7%. In its changes between pairs, of a mean 0.61 Å, r²SCAN is off by 21% (the mark was a third), with the right sign in 219 of the 222 over 0.1 Å.", "doubts": ["CCSD(T) puts the free Zr atom's configuration that is lowest in r²SCAN 0.7 eV over another. So the two methods' curves end in unlike atoms, and r²SCAN's last few eV are less sure, as are the formulas' errors against them.", "Some of these results are doubtful; see the notes after them."], "free_atoms_in_r²SCAN": {"Ni": {"spin": 2, "highest_filled_level_eV": -5.01}, "Zr": {"spin": 4, "highest_filled_level_eV": -3.19, "spin_in_other_methods": {"LDA": 2, "ωB97M-V": 2, "Hartree–Fock": 2, "MP2": 2, "CCSD(T)": 2}}}, "energies_eV": [{"distance_Å": 0.25, "r²SCAN": 11328.9, "LDA": 11304.5, "PBE0": 11321.7, "ωB97M-V": 11327.6, "Hartree–Fock": 11334.5, "ZBL": 11458.2, "Kr–C": 11219.1, "Molière": 11262.8}, {"distance_Å": 0.3, "r²SCAN": 7328.7, "LDA": 7310.0, "PBE0": 7323.5, "ωB97M-V": 7328.1, "Hartree–Fock": 7334.5, "MP2": 7334.0, "CCSD(T)": 7333.4, "ZBL": 7409.2, "Kr–C": 7298.5, "Molière": 7598.7}, {"distance_Å": 0.35, "r²SCAN": 4888.8, "LDA": 4874.1, "PBE0": 4885.3, "ωB97M-V": 4888.7, "Hartree–Fock": 4893.9, "MP2": 4892.6, "CCSD(T)": 4892.1, "ZBL": 5002.3, "Kr–C": 4945.4, "Molière": 5364.3}, {"distance_Å": 0.4, "r²SCAN": 3408.1, "LDA": 3395.6, "PBE0": 3406.1, "ωB97M-V": 3408.8, "Hartree–Fock": 3416.8, "MP2": 3411.6, "CCSD(T)": 3412.6, "ZBL": 3493.2, "Kr–C": 3456.9, "Molière": 3909.2}, {"distance_Å": 0.45, "r²SCAN": 2431.6, "LDA": 2420.3, "PBE0": 2429.3, "ωB97M-V": 2431.9, "Hartree–Fock": 2438.4, "MP2": 2434.9, "CCSD(T)": 2435.0, "ZBL": 2506.2, "Kr–C": 2477.7, "Molière": 2914.6}, {"distance_Å": 0.5, "r²SCAN": 1772.7, "LDA": 1763.0, "PBE0": 1770.5, "ωB97M-V": 1772.9, "Hartree–Fock": 1777.5, "MP2": 1775.6, "CCSD(T)": 1775.2, "ZBL": 1838.4, "Kr–C": 1813.2, "Molière": 2210.1}, {"distance_Å": 0.6, "r²SCAN": 994.6, "LDA": 988.0, "PBE0": 993.9, "ωB97M-V": 995.9, "Hartree–Fock": 1000.8, "MP2": 997.7, "CCSD(T)": 997.8, "ZBL": 1041.9, "Kr–C": 1020.9, "Molière": 1316.8}, {"distance_Å": 0.7, "r²SCAN": 537.8, "LDA": 533.0, "PBE0": 537.0, "ωB97M-V": 538.4, "Hartree–Fock": 540.7, "MP2": 538.4, "CCSD(T)": 538.4, "ZBL": 622.2, "Kr–C": 605.5, "Molière": 810.5}, {"distance_Å": 0.8, "r²SCAN": 298.8, "LDA": 295.2, "PBE0": 298.4, "ωB97M-V": 299.5, "Hartree–Fock": 301.9, "MP2": 298.8, "CCSD(T)": 299.2, "ZBL": 386.3, "Kr–C": 373.4, "Molière": 510.2}, {"distance_Å": 0.9, "r²SCAN": 172.9, "LDA": 169.8, "PBE0": 172.7, "ωB97M-V": 173.6, "Hartree–Fock": 176.7, "MP2": 172.4, "CCSD(T)": 173.2, "ZBL": 247.1, "Kr–C": 237.2, "Molière": 326.4}, {"distance_Å": 1.0, "r²SCAN": 102.8, "LDA": 99.98, "PBE0": 102.8, "ωB97M-V": 103.6, "Hartree–Fock": 107.4, "MP2": 101.7, "CCSD(T)": 103.1, "ZBL": 162.1, "Kr–C": 154.0, "Molière": 211.5}, {"distance_Å": 1.1, "r²SCAN": 61.44, "LDA": 58.79, "PBE0": 61.66, "ωB97M-V": 62.33, "Hartree–Fock": 66.88, "MP2": 59.81, "CCSD(T)": 61.86, "ZBL": 108.6, "Kr–C": 101.7, "Molière": 138.4}, {"distance_Å": 1.2, "r²SCAN": 36.19, "LDA": 33.59, "PBE0": 36.52, "ωB97M-V": 37.16, "Hartree–Fock": 42.41, "MP2": 33.97, "CCSD(T)": 36.68, "ZBL": 74.11, "Kr–C": 68.05, "Molière": 91.37}, {"distance_Å": 1.3, "r²SCAN": 20.6, "LDA": 18.01, "PBE0": 20.99, "ωB97M-V": 21.6, "Hartree–Fock": 27.39, "MP2": 17.92, "CCSD(T)": 21.1, "ZBL": 51.45, "Kr–C": 46.01, "Molière": 60.73}, {"distance_Å": 1.4, "r²SCAN": 11.05, "LDA": 8.518, "PBE0": 11.54, "ωB97M-V": 12.13, "Hartree–Fock": 18.27, "MP2": 8.089, "CCSD(T)": 11.46, "ZBL": 36.27, "Kr–C": 31.36, "Molière": 40.61}, {"distance_Å": 1.5, "r²SCAN": 5.216, "LDA": 2.747, "PBE0": 5.807, "ωB97M-V": 6.35, "Hartree–Fock": 12.88, "MP2": 2.057, "CCSD(T)": 5.568, "ZBL": 25.94, "Kr–C": 21.52, "Molière": 27.29}, {"distance_Å": 1.6, "r²SCAN": 1.678, "LDA": -0.733, "PBE0": 2.352, "ωB97M-V": 2.903, "Hartree–Fock": 9.746, "MP2": -1.759, "CCSD(T)": 2.06, "ZBL": 18.79, "Kr–C": 14.85, "Molière": 18.42}, {"distance_Å": 1.8, "r²SCAN": -1.687, "LDA": -3.986, "PBE0": -0.917, "ωB97M-V": -0.325, "Hartree–Fock": 5.704, "MP2": -5.308, "CCSD(T)": -1.377, "ZBL": 10.22, "Kr–C": 7.162, "Molière": 8.49}, {"distance_Å": 2.0, "r²SCAN": -2.736, "LDA": -4.93, "PBE0": -1.951, "ωB97M-V": -1.339, "Hartree–Fock": 3.164, "MP2": -5.503, "CCSD(T)": -2.307, "ZBL": 5.776, "Kr–C": 3.503, "Molière": 3.962}], "closest_approach": {"about": "The turning point of a head-on collision with that energy in the centre-of-mass frame, by interpolating each method's energies.", "values": [{"energy_eV": 1, "distance_Å": {"r²SCAN": 1.627, "LDA": 1.543, "PBE0": 1.659, "ωB97M-V": 1.69, "MP2": 1.523, "CCSD(T)": 1.642, "ZBL": 2.685, "Kr–C": 2.358, "Molière": 2.368}, "formulas'_errors_in_%_of_r²SCAN's_distance": {"ZBL": 65.0, "Kr–C": 44.9, "Molière": 45.5}, "of_the_methods_but_Hartree–Fock": {"spread_in_%_of_r²SCAN's_distance": 10.2, "against_ZBL": "all stop the atoms closer together"}}, {"energy_eV": 3, "distance_Å": {"r²SCAN": 1.556, "LDA": 1.494, "PBE0": 1.577, "ωB97M-V": 1.596, "MP2": 1.481, "CCSD(T)": 1.568, "ZBL": 2.244, "Kr–C": 2.044, "Molière": 2.074}, "formulas'_errors_in_%_of_r²SCAN's_distance": {"ZBL": 44.2, "Kr–C": 31.3, "Molière": 33.3}, "of_the_methods_but_Hartree–Fock": {"spread_in_%_of_r²SCAN's_distance": 7.4, "against_ZBL": "all stop the atoms closer together"}}, {"energy_eV": 10, "distance_Å": {"r²SCAN": 1.415, "LDA": 1.381, "PBE0": 1.422, "ωB97M-V": 1.431, "Hartree–Fock": 1.591, "MP2": 1.376, "CCSD(T)": 1.421, "ZBL": 1.807, "Kr–C": 1.708, "Molière": 1.757}, "formulas'_errors_in_%_of_r²SCAN's_distance": {"ZBL": 27.7, "Kr–C": 20.7, "Molière": 24.2}, "of_the_methods_but_Hartree–Fock": {"spread_in_%_of_r²SCAN's_distance": 3.9, "against_ZBL": "all stop the atoms closer together"}}, {"energy_eV": 30, "distance_Å": {"r²SCAN": 1.234, "LDA": 1.219, "PBE0": 1.236, "ωB97M-V": 1.24, "Hartree–Fock": 1.279, "MP2": 1.221, "CCSD(T)": 1.237, "ZBL": 1.456, "Kr–C": 1.412, "Molière": 1.476}, "formulas'_errors_in_%_of_r²SCAN's_distance": {"ZBL": 18.0, "Kr–C": 14.4, "Molière": 19.6}, "of_the_methods_but_Hartree–Fock": {"spread_in_%_of_r²SCAN's_distance": 1.7, "against_ZBL": "all stop the atoms closer together"}}, {"energy_eV": 100, "distance_Å": {"r²SCAN": 1.005, "LDA": 1.0, "PBE0": 1.005, "ωB97M-V": 1.007, "Hartree–Fock": 1.015, "MP2": 1.003, "CCSD(T)": 1.006, "ZBL": 1.121, "Kr–C": 1.104, "Molière": 1.178}, "formulas'_errors_in_%_of_r²SCAN's_distance": {"ZBL": 11.5, "Kr–C": 9.8, "Molière": 17.2}, "of_the_methods_but_Hartree–Fock": {"spread_in_%_of_r²SCAN's_distance": 0.7, "against_ZBL": "all stop the atoms closer together"}}, {"energy_eV": 300, "distance_Å": {"r²SCAN": 0.799, "LDA": 0.797, "PBE0": 0.799, "ωB97M-V": 0.8, "Hartree–Fock": 0.801, "MP2": 0.799, "CCSD(T)": 0.799, "ZBL": 0.856, "Kr–C": 0.848, "Molière": 0.919}, "formulas'_errors_in_%_of_r²SCAN's_distance": {"ZBL": 7.1, "Kr–C": 6.0, "Molière": 15.0}, "of_the_methods_but_Hartree–Fock": {"spread_in_%_of_r²SCAN's_distance": 0.3, "against_ZBL": "all stop the atoms closer together"}}, {"energy_eV": 1000, "distance_Å": {"r²SCAN": 0.599, "LDA": 0.598, "PBE0": 0.599, "ωB97M-V": 0.599, "Hartree–Fock": 0.6, "MP2": 0.6, "CCSD(T)": 0.6, "ZBL": 0.608, "Kr–C": 0.604, "Molière": 0.656}, "formulas'_errors_in_%_of_r²SCAN's_distance": {"ZBL": 1.4, "Kr–C": 0.8, "Molière": 9.5}, "of_the_methods_but_Hartree–Fock": {"spread_in_%_of_r²SCAN's_distance": 0.3, "against_ZBL": "all stop the atoms closer together"}}, {"energy_eV": 3000, "distance_Å": {"r²SCAN": 0.4185, "LDA": 0.4179, "PBE0": 0.4184, "ωB97M-V": 0.4185, "Hartree–Fock": 0.4189, "MP2": 0.4187, "CCSD(T)": 0.4187, "ZBL": 0.4225, "Kr–C": 0.4209, "Molière": 0.4449}, "formulas'_errors_in_%_of_r²SCAN's_distance": {"ZBL": 0.9, "Kr–C": 0.6, "Molière": 6.3}, "of_the_methods_but_Hartree–Fock": {"spread_in_%_of_r²SCAN's_distance": 0.2, "against_ZBL": "all stop the atoms closer together"}}]}, "momentum_transfer_cross_section": {"about": "The classical scattering integral of 1 − cos θ over the impact area, at that energy in the centre-of-mass frame, by our own quadrature. A calculated curve counts only where it's positive, so the pair's attraction is left out. The nuclear stopping is the energy that the moving atom loses to one at rest, integrated over the impact area, and so is that area times half its loss in a head-on collision. It's for the elements' mean masses, and leaves out electronic stopping.", "values": [{"energy_eV": 100, "area_Å²": {"r²SCAN": 3.65, "LDA": 3.61, "PBE0": 3.65, "ωB97M-V": 3.66, "MP2": 3.63, "CCSD(T)": 3.65, "ZBL": 4.63, "Kr–C": 4.46, "Molière": 5.01}, "formulas'_errors_in_%_of_r²SCAN's_area": {"ZBL": 26.9, "Kr–C": 22.3, "Molière": 37.3}, "nuclear_stopping": {"Ni on Zr": {"energy_in_the_laboratory_eV": 164, "eV_Å²": {"r²SCAN": 286.0, "ZBL": 362.0}}, "Zr on Ni": {"energy_in_the_laboratory_eV": 255, "eV_Å²": {"r²SCAN": 444.0, "ZBL": 563.0}}}}, {"energy_eV": 300, "area_Å²": {"r²SCAN": 2.36, "LDA": 2.34, "PBE0": 2.35, "ωB97M-V": 2.36, "MP2": 2.36, "CCSD(T)": 2.36, "ZBL": 2.77, "Kr–C": 2.71, "Molière": 3.16}, "formulas'_errors_in_%_of_r²SCAN's_area": {"ZBL": 17.5, "Kr–C": 15.2, "Molière": 34.0}, "nuclear_stopping": {"Ni on Zr": {"energy_in_the_laboratory_eV": 493, "eV_Å²": {"r²SCAN": 554.0, "ZBL": 651.0}}, "Zr on Ni": {"energy_in_the_laboratory_eV": 766, "eV_Å²": {"r²SCAN": 860.0, "ZBL": 1010.0}}}}, {"energy_eV": 1000, "area_Å²": {"r²SCAN": 1.36, "LDA": 1.36, "PBE0": 1.36, "ωB97M-V": 1.36, "MP2": 1.36, "CCSD(T)": 1.36, "ZBL": 1.45, "Kr–C": 1.43, "Molière": 1.7}, "formulas'_errors_in_%_of_r²SCAN's_area": {"ZBL": 6.8, "Kr–C": 5.3, "Molière": 25.0}, "nuclear_stopping": {"Ni on Zr": {"energy_in_the_laboratory_eV": 1643, "eV_Å²": {"r²SCAN": 1070.0, "ZBL": 1140.0}}, "Zr on Ni": {"energy_in_the_laboratory_eV": 2554, "eV_Å²": {"r²SCAN": 1660.0, "ZBL": 1770.0}}}}, {"energy_eV": 3000, "area_Å²": {"r²SCAN": 0.722, "LDA": 0.719, "PBE0": 0.721, "ωB97M-V": 0.722, "MP2": 0.723, "CCSD(T)": 0.722, "ZBL": 0.735, "Kr–C": 0.728, "Molière": 0.842}, "formulas'_errors_in_%_of_r²SCAN's_area": {"ZBL": 1.8, "Kr–C": 1.0, "Molière": 16.6}, "nuclear_stopping": {"Ni on Zr": {"energy_in_the_laboratory_eV": 4930, "eV_Å²": {"r²SCAN": 1690.0, "ZBL": 1730.0}}, "Zr on Ni": {"energy_in_the_laboratory_eV": 7663, "eV_Å²": {"r²SCAN": 2630.0, "ZBL": 2680.0}}}}]}, "electronic_states": {"about": "In r²SCAN. The screening is the energy as a share of the bare nuclei's repulsion. The spin is the excess of electrons with one spin over those with the other, or 2S. Where S² is well over S(S + 1), the determinant mixes several spin states, and its spin needn't be the true ground state's. Other methods' spins are given where their lowest configuration's differs. A dipole is positive if the second atom's end is. The next configuration's energy is over the lowest's, and is given only where one that was run lies within 1 eV. It has to differ in its numbers of σ, π, δ or φ electrons, or of doubly filled orbitals.", "values": [{"distance_Å": 0.25, "screening": 0.176, "electrons": "28 σ, 28 π, 12 δ", "spin": 0, "S²": 0.0, "highest_filled_level_eV": -4.59, "dipole_D": -1.11, "starts_tried": 6}, {"distance_Å": 0.3, "screening": 0.136, "electrons": "28 σ, 28 π, 12 δ", "spin": 0, "S²": 0.0, "highest_filled_level_eV": -5.42, "dipole_D": 6.11, "starts_tried": 7}, {"distance_Å": 0.35, "screening": 0.106, "electrons": "28 σ, 28 π, 12 δ", "spin": 0, "S²": 0.0, "highest_filled_level_eV": -6.43, "dipole_D": 4.77, "starts_tried": 5}, {"distance_Å": 0.4, "screening": 0.0845, "electrons": "28 σ, 28 π, 12 δ", "spin": 0, "S²": 0.0, "highest_filled_level_eV": -6.12, "dipole_D": 3.09, "starts_tried": 6}, {"distance_Å": 0.45, "screening": 0.0678, "electrons": "28 σ, 28 π, 12 δ", "spin": 0, "S²": 0.0, "highest_filled_level_eV": -4.49, "dipole_D": 1.84, "starts_tried": 15}, {"distance_Å": 0.5, "screening": 0.055, "electrons": "28 σ, 28 π, 12 δ", "spin": 0, "S²": 0.0, "highest_filled_level_eV": -3.27, "dipole_D": 1.26, "spin_in_other_methods": {"Hartree–Fock": 2}, "next_configuration_eV": 0.61, "starts_tried": 20}, {"distance_Å": 0.6, "screening": 0.037, "electrons": "29 σ, 29 π, 10 δ", "spin": 4, "S²": 6.01, "highest_filled_level_eV": -3.18, "dipole_D": 3.74, "next_configuration_eV": 0.54, "starts_tried": 20}, {"distance_Å": 0.7, "screening": 0.0233, "electrons": "30 σ, 30 π, 8 δ", "spin": 2, "S²": 2.05, "highest_filled_level_eV": -3.76, "dipole_D": 3.32, "next_configuration_eV": 0.18, "starts_tried": 21}, {"distance_Å": 0.8, "screening": 0.0148, "electrons": "30 σ, 30 π, 8 δ", "spin": 2, "S²": 2.06, "highest_filled_level_eV": -3.75, "dipole_D": 3.83, "next_configuration_eV": 0.5, "starts_tried": 19}, {"distance_Å": 0.9, "screening": 0.00965, "electrons": "30 σ, 30 π, 8 δ", "spin": 2, "S²": 2.11, "highest_filled_level_eV": -3.87, "dipole_D": 3.92, "next_configuration_eV": 0.5, "starts_tried": 19}, {"distance_Å": 1.0, "screening": 0.00637, "electrons": "30 σ, 30 π, 8 δ", "spin": 2, "S²": 2.2, "highest_filled_level_eV": -3.98, "dipole_D": 3.71, "next_configuration_eV": 0.39, "starts_tried": 23}, {"distance_Å": 1.1, "screening": 0.00419, "electrons": "30 σ, 30 π, 8 δ", "spin": 2, "S²": 2.29, "highest_filled_level_eV": -4.02, "dipole_D": 3.5, "next_configuration_eV": 0.23, "starts_tried": 21}, {"distance_Å": 1.2, "screening": 0.00269, "electrons": "30 σ, 30 π, 8 δ", "spin": 2, "S²": 2.33, "highest_filled_level_eV": -3.97, "dipole_D": 3.42, "next_configuration_eV": 0.07, "starts_tried": 38}, {"distance_Å": 1.3, "screening": 0.00166, "electrons": "30 σ, 29 π, 9 δ", "spin": 2, "S²": 2.01, "highest_filled_level_eV": -3.26, "dipole_D": 3.83, "spin_in_other_methods": {"Hartree–Fock": 0}, "next_configuration_eV": 0.07, "starts_tried": 36}, {"distance_Å": 1.4, "screening": 0.000959, "electrons": "30 σ, 29 π, 9 δ", "spin": 2, "S²": 2.02, "highest_filled_level_eV": -3.17, "dipole_D": 3.73, "next_configuration_eV": 0.04, "starts_tried": 39}, {"distance_Å": 1.5, "screening": 0.000485, "electrons": "31 σ, 28 π, 9 δ", "spin": 2, "S²": 2.01, "highest_filled_level_eV": -3.52, "dipole_D": 1.61, "next_configuration_eV": 0.08, "starts_tried": 36}, {"distance_Å": 1.6, "screening": 0.000166, "electrons": "31 σ, 28 π, 9 δ", "spin": 2, "S²": 2.01, "highest_filled_level_eV": -3.54, "dipole_D": 1.66, "spin_in_other_methods": {"MP2": 0}, "next_configuration_eV": 0.19, "starts_tried": 33}, {"distance_Å": 1.8, "screening": -0.000188, "electrons": "31 σ, 28 π, 9 δ", "spin": 2, "S²": 2.01, "highest_filled_level_eV": -3.58, "dipole_D": 1.74, "spin_in_other_methods": {"Hartree–Fock": 0}, "next_configuration_eV": 0.21, "starts_tried": 39}, {"distance_Å": 2.0, "screening": -0.000339, "electrons": "31 σ, 28 π, 9 δ", "spin": 2, "S²": 2.02, "highest_filled_level_eV": -3.63, "dipole_D": 1.93, "spin_in_other_methods": {"MP2": 0, "CCSD(T)": 0}, "next_configuration_eV": 0.18, "starts_tried": 37}]}, "convergence_with_the_basis": [{"distance_Å": 0.4, "r²SCAN_eV": {"double_zeta": 3447.8, "triple_zeta": 3408.1, "quadruple_zeta": 3404.1}, "triple_over_quadruple_in_%": 0.1}, {"distance_Å": 0.8, "r²SCAN_eV": {"double_zeta": 301.4, "triple_zeta": 298.8, "quadruple_zeta": 298.3}, "triple_over_quadruple_in_%": 0.2}, {"distance_Å": 1.2, "r²SCAN_eV": {"double_zeta": 36.67, "triple_zeta": 36.19, "quadruple_zeta": 35.97}, "triple_over_quadruple_in_%": 0.6}, {"distance_Å": 1.6, "r²SCAN_eV": {"double_zeta": 1.748, "triple_zeta": 1.678, "quadruple_zeta": 1.657}, "triple_over_quadruple_in_%": 1.3}], "against_VASP": {"about": "How close VASP's PAW files can come. These are other runs than those above: r²SCAN without spin and with Fermi smearing of 0.3 eV, for the pair and its atoms, so that both codes treat spin and occupations alike. The values are free energies. VASP had its PBE-made files, a cubic box of 11 Å and the stated cutoff. Its error is against PySCF with all electrons, and includes those of its frozen cores, its overlapping spheres, its cutoff and its box, and that of PySCF's basis. The box's reached 3.5% in tests with Cs, at 3 eV. VASP's error is given as a percentage only where the all-electron repulsion is over 3 eV. A null is a run that didn't converge or finish, as VASP's may not where its spheres overlap far.", "values": [{"distance_Å": 0.9, "all_electrons_eV": 171.9, "VASP_eV": {"Ni and Zr_sv at 400 eV": 101.6, "Ni_pv and Zr_sv at 400 eV": 147.9, "Ni_sv_GW and Zr_sv_GW at 900 eV": 210.3}, "error_in_%": {"Ni and Zr_sv at 400 eV": -40.9, "Ni_pv and Zr_sv at 400 eV": -14.0, "Ni_sv_GW and Zr_sv_GW at 900 eV": 22.3}}, {"distance_Å": 1.0, "all_electrons_eV": 101.7, "VASP_eV": {"Ni and Zr_sv at 400 eV": 60.3, "Ni_pv and Zr_sv at 400 eV": 90.78, "Ni_sv_GW and Zr_sv_GW at 900 eV": 118.0}, "error_in_%": {"Ni and Zr_sv at 400 eV": -40.7, "Ni_pv and Zr_sv at 400 eV": -10.8, "Ni_sv_GW and Zr_sv_GW at 900 eV": 16.0}}, {"distance_Å": 1.1, "all_electrons_eV": 60.27, "VASP_eV": {"Ni and Zr_sv at 400 eV": 42.04, "Ni_pv and Zr_sv at 400 eV": 56.21, "Ni_sv_GW and Zr_sv_GW at 900 eV": 66.15}, "error_in_%": {"Ni and Zr_sv at 400 eV": -30.3, "Ni_pv and Zr_sv at 400 eV": -6.7, "Ni_sv_GW and Zr_sv_GW at 900 eV": 9.8}}, {"distance_Å": 1.2, "all_electrons_eV": 34.88, "VASP_eV": {"Ni and Zr_sv at 400 eV": 29.19, "Ni_pv and Zr_sv at 400 eV": 33.3, "Ni_sv_GW and Zr_sv_GW at 900 eV": 36.77}, "error_in_%": {"Ni and Zr_sv at 400 eV": -16.3, "Ni_pv and Zr_sv at 400 eV": -4.5, "Ni_sv_GW and Zr_sv_GW at 900 eV": 5.4}}, {"distance_Å": 1.3, "all_electrons_eV": 19.22, "VASP_eV": {"Ni and Zr_sv at 400 eV": 18.19, "Ni_pv and Zr_sv at 400 eV": 19.44, "Ni_sv_GW and Zr_sv_GW at 900 eV": 19.74}, "error_in_%": {"Ni and Zr_sv at 400 eV": -5.3, "Ni_pv and Zr_sv at 400 eV": 1.2, "Ni_sv_GW and Zr_sv_GW at 900 eV": 2.7}}, {"distance_Å": 1.4, "all_electrons_eV": 9.649, "VASP_eV": {"Ni and Zr_sv at 400 eV": 10.34, "Ni_pv and Zr_sv at 400 eV": 10.91, "Ni_sv_GW and Zr_sv_GW at 900 eV": 9.766}, "error_in_%": {"Ni and Zr_sv at 400 eV": 7.2, "Ni_pv and Zr_sv at 400 eV": 13.0, "Ni_sv_GW and Zr_sv_GW at 900 eV": 1.2}}, {"distance_Å": 1.5, "all_electrons_eV": 3.871, "VASP_eV": {"Ni and Zr_sv at 400 eV": 5.014, "Ni_pv and Zr_sv at 400 eV": 5.324, "Ni_sv_GW and Zr_sv_GW at 900 eV": 3.907}, "error_in_%": {"Ni and Zr_sv at 400 eV": 29.5, "Ni_pv and Zr_sv at 400 eV": 37.5, "Ni_sv_GW and Zr_sv_GW at 900 eV": 0.9}}, {"distance_Å": 1.6, "all_electrons_eV": 0.421, "VASP_eV": {"Ni and Zr_sv at 400 eV": 1.453, "Ni_pv and Zr_sv at 400 eV": 1.558, "Ni_sv_GW and Zr_sv_GW at 900 eV": 0.458}}, {"distance_Å": 1.8, "all_electrons_eV": -2.793, "VASP_eV": {"Ni and Zr_sv at 400 eV": -2.339, "Ni_pv and Zr_sv at 400 eV": -2.44, "Ni_sv_GW and Zr_sv_GW at 900 eV": -2.753}}, {"distance_Å": 2.0, "all_electrons_eV": -3.739, "VASP_eV": {"Ni and Zr_sv at 400 eV": -3.588, "Ni_pv and Zr_sv at 400 eV": -3.647, "Ni_sv_GW and Zr_sv_GW at 900 eV": -3.704}}, {"distance_Å": 2.2, "all_electrons_eV": -3.752, "VASP_eV": {"Ni and Zr_sv at 400 eV": -3.682, "Ni_pv and Zr_sv at 400 eV": -3.715, "Ni_sv_GW and Zr_sv_GW at 900 eV": -3.721}}]}, "notes_on_the_results": {"doubts": ["The free Ni atom was run several times, for different pairs, and ended in determinants within 0.001 eV of each other, which differ in how its open shell is filled. Their highest filled levels run from -5.02 to -4.99 eV, so that level is unsure by 0.6%.", "At 0.9, 1, 1.1, 2 Å a coupled-cluster amplitude is over 0.25, so one determinant describes the pair poorly, and MP2 and CCSD(T) are less sure there.", "At 1.3, 1.4, 1.5, 1.6, 1.8, 2 Å MP2 is over 1.5 eV and over 10% from CCSD(T), so its second order isn't enough there."]}, "run_times": ["a free atom's levels in PySCF, in r²SCAN and then Hartree–Fock, to choose its frozen core, 2 runs (1 atoms): 7 to 14 s each on 16 vCPUs (AMD EPYC).", "all-electron runs of a free atom in PySCF: a search of its configurations in r²SCAN, and then LDA, PBE0, ωB97M-V, Hartree–Fock, MP2 and CCSD(T), 2 runs (1 atoms): 123 to 171 s each on 16 vCPUs (AMD EPYC, Intel Xeon).", "all-electron runs of the pair at each distance in PySCF: a search of its configurations in r²SCAN, and then LDA, PBE0, ωB97M-V, Hartree–Fock, MP2 and CCSD(T) (2 atoms): 9,515 s on 32 vCPUs (AMD EPYC).", "a search of the pair's configurations, in all-electron Hartree–Fock in PySCF (2 atoms): 2,914 s on 16 vCPUs (Intel Xeon).", "all-electron runs of a free atom in PySCF, from each high-spin filling of its s and d orbitals: r²SCAN, LDA, PBE0, ωB97M-V, Hartree–Fock, MP2 and CCSD(T), 2 runs (1 atoms): 142 to 260 s each on 16 vCPUs (AMD EPYC).", "all-electron r²SCAN single points without spin in PySCF, of the pair and its atoms (2 atoms): 219 s on 16 vCPUs (AMD EPYC)."]}